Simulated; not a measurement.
{"material": "amorphous SiO₂/largely crystalline HfO₂ with an oxide layer of 75% Tb and 25% Mg", "family": "dipole layers between amorphous silica and largely crystalline hafnia", "design": {"dopant": "Tb", "codopant": "Mg", "share": 25}, "added_cations_1e14_per_cm2": {"Mg": 1.81, "Tb": 5.44}, "method": "Learned potentials made this structure. NEP89 quenched the two films, and PET-MAD relaxed them, and then, with every mass set to 25 u, melted the middle of the stack at 5000 K, held it at 3200 K for 4.5 ps, cooled it to 1400 K in 9 ps and then to 100 K, and relaxed it. r²SCAN in our DFT code at 500 eV (PAW, Γ point, dipole correction) then relaxed it for up to 12 steps, towards 0.12 eV/Å. Atoms tagged 0 stayed where the potentials put them, and those tagged 2 moved as one body. The undoped stacks' and crystalline oxides' values were calculated beforehand in our DFT code, with the same PAW files. A threshold shift is the vacuum step of a blank, which is the same stack with a layer of HfO₂, less this stack's. The learned potential is poor for open 4f shells, so it melted Y in place of Tb, and only the DFT relaxation tells the two apart. There Tb is trivalent, with its 4f electrons held in the core, so their levels are left out of the gap.", "check_against_measurements": "This method missed its check: for six elements, differences between mean shifts were 0.32 V off, where 0.25 was allowed and predicting no change gives 0.44. That supports a large change's direction, and not its size. The other quantities are unchecked. No measured shift was compared for Tb.", "limits": "There is no silicon channel, gate metal or fixed charge, and the layer was put at the interface by hand. The potentials have no explicit long-range electrostatics. PET-MAD's energies favour large dipoles more than r²SCAN's do, so it probably exaggerates differences between layers. The slab's free faces can set its gap. The melt's height is fixed by an assumed volume for each oxide, which the added thickness mostly repeats.", "note": "This is one small glass. Its step scatters from glass to glass by 0.6 to 1.2 V, depending on the layer, so only the mean of many is a prediction. A state's shares are as our DFT code divides it among the atoms, and another division would give other shares.", "caution": "Some of these results are doubtful; see the notes after them.", "zero_of_the_shifts": "The blank only adds HfO₂ to HfO₂, which should shift nothing, yet its vacuum step lies 0.26 ± 0.05 V from that of the stack with no layer, for an unknown cause. So the zero of these shifts is unsure by about that much, and those from the blank were mostly more negative than the measured ones.", "threshold_shift_of_all_cells_V": {"mean": -0.389, "standard_error": 0.071, "cells": 128, "mean_from_the_stack_with_no_layer": -0.124}, "r2SCAN": {"vacuum_step_hafnia_less_silica_eV": -0.041, "slab_gap_eV": 3.748, "highest_filled_state_shares": {"O": 0.93, "Si": 0.0, "Hf": 0.07, "Tb": 0.0, "Mg": 0.0}, "lowest_empty_state_shares": {"O": 0.66, "Si": 0.19, "Hf": 0.03, "Tb": 0.02, "Mg": 0.1}, "threshold_shift_V": -0.927, "largest_force_left_eV_per_angstrom": 0.117, "dopants": {"Mg": {"effective_coordination_number": 3.43, "oxygen_bond_angstrom": 1.95, "share_of_its_oxygens_on_Si": 0.57, "share_of_its_oxygens_on_Hf": 0.57}, "Tb": {"effective_coordination_number": 5.95, "oxygen_bond_angstrom": 2.308, "share_of_its_oxygens_on_Si": 0.48, "share_of_its_oxygens_on_Hf": 0.56}}, "Si_O_Si_bridges": 40, "oxygens_on_one_Si": 16, "O_O_bonds": 0}, "structure_from_the_learned_potentials": {"cell_angstrom": [10.5, 10.5, 29.0], "elements": "O O O Si O O Si O O Si Si Si O O Si Si O Si O Si O Si Si Si O O Si O Si O O O Si Si O O Si O O Si O O Si O O O O O O O O O O Si O Si Si O O Si O O O O O O O O Si O O O O Hf Hf O O O O O O O O Hf Hf O O Hf O O O Hf O O O O Hf Hf O O O O Hf O Hf O O O Hf O Hf Hf O O O O O Hf Hf Hf O O O Hf Hf O O Hf O Hf O O O Hf O Hf O O O O Hf O Hf O O O O O O O Tb Tb Tb O Tb Mg O Tb O Tb Mg O O", "tags": "0110111100111100010000100000110111010111101111010000110011100111100010102121122122212112121111111122221112222122121112211221221112222211211222111111111111111111111", "positions_angstrom": [[9.99, 1.163, 5.355], [7.55, 1.25, 10.747], [2.562, 8.11, 10.28], [6.334, 0.602, 7.145], [10.455, 8.203, 9.305], [7.271, 6.852, 15.621], [8.469, 2.613, 10.922], [3.858, 10.309, 9.974], [8.33, 4.993, 7.848], [7.31, 4.896, 9.112], [0.003, 1.467, 9.172], [4.063, 8.666, 9.81], [7.716, 9.004, 10.594], [9.928, 2.57, 10.209], [10.016, 8.405, 7.736], [2.273, 7.023, 6.965], [2.165, 5.665, 6.067], [6.763, 7.586, 10.875], [5.89, 4.426, 8.431], [10.462, 2.546, 6.144], [2.137, 4.033, 8.137], [7.879, 7.685, 5.922], [3.156, 3.724, 11.882], [8.198, 4.75, 6.231], [9.816, 9.944, 7.235], [5.176, 10.099, 6.593], [4.969, 8.501, 6.815], [7.59, 0.715, 6.127], [8.56, 3.354, 13.951], [7.059, 6.393, 9.805], [8.616, 7.689, 7.359], [8.421, 2.06, 14.929], [8.703, 7.561, 15.89], [0.981, 7.462, 10.376], [2.608, 6.528, 8.49], [7.701, 3.875, 10.271], [9.007, 10.452, 5.91], [1.14, 5.144, 15.89], [3.223, 4.66, 10.507], [7.914, 10.472, 9.818], [2.124, 10.358, 11.895], [3.49, 7.952, 6.371], [2.831, 8.459, 14.895], [0.326, 7.552, 11.854], [9.476, 0.215, 9.489], [10.264, 0.019, 13.08], [8.546, 9.016, 5.158], [8.692, 2.759, 12.46], [6.987, 0.029, 8.51], [0.841, 7.789, 7.014], [8.214, 6.169, 5.388], [1.482, 3.083, 5.784], [5.215, 8.206, 10.921], [1.332, 10.346, 13.33], [6.249, 7.796, 6.077], [5.566, 3.624, 7.032], [2.242, 5.166, 9.325], [7.164, 7.173, 12.376], [1.495, 0.96, 9.517], [2.477, 4.132, 6.552], [10.492, 2.224, 7.727], [7.147, 4.153, 14.005], [9.872, 4.267, 14.159], [3.426, 3.083, 15.43], [1.935, 4.22, 12.853], [5.664, 2.043, 7.345], [4.088, 3.887, 6.404], [4.992, 8.235, 8.404], [2.641, 0.74, 10.657], [6.736, 4.058, 5.984], [0.948, 5.826, 10.076], [9.41, 3.754, 5.801], [3.626, 0.435, 21.828], [9.172, 0.588, 19.694], [2.213, 5.692, 22.313], [5.535, 1.18, 14.166], [2.705, 9.396, 19.957], [8.834, 2.193, 23.792], [8.836, 9.189, 23.794], [7.533, 3.794, 18.144], [1.098, 0.442, 22.028], [6.349, 3.943, 22.028], [0.776, 9.193, 23.84], [5.262, 3.256, 14.548], [10.13, 0.441, 23.42], [2.328, 5.614, 20.27], [2.591, 9.191, 16.358], [2.214, 9.192, 22.313], [0.5, 2.116, 16.567], [8.835, 5.693, 23.795], [2.909, 0.778, 17.939], [8.731, 3.935, 19.777], [7.669, 2.098, 20.197], [7.999, 0.684, 17.996], [5.302, 5.141, 15.44], [1.967, 4.014, 18.142], [6.952, 9.381, 17.989], [6.435, 2.073, 18.368], [8.877, 7.436, 21.835], [3.584, 9.19, 23.786], [8.878, 0.437, 21.837], [0.775, 2.193, 23.841], [1.73, 8.942, 18.313], [7.183, 7.442, 18.4], [0.695, 5.864, 17.82], [6.35, 0.444, 22.027], [3.624, 3.939, 21.83], [1.096, 3.942, 22.025], [4.877, 7.442, 23.414], [7.646, 5.65, 20.24], [7.466, 9.193, 22.32], [2.212, 2.193, 22.312], [8.171, 9.248, 19.944], [6.023, 2.192, 23.841], [0.156, 7.847, 18.931], [5.893, 2.165, 16.449], [10.116, 2.443, 19.487], [4.877, 0.441, 23.413], [10.13, 3.941, 23.419], [1.226, 2.005, 18.294], [2.426, 2.202, 20.172], [1.099, 7.441, 22.027], [6.35, 7.443, 22.03], [3.404, 4.17, 19.633], [4.877, 3.942, 23.414], [6.024, 5.691, 23.842], [5.627, 0.047, 19.041], [7.253, 0.482, 15.28], [9.577, 7.493, 14.501], [7.464, 2.193, 22.32], [3.582, 2.19, 23.783], [3.584, 5.693, 23.784], [0.777, 5.691, 23.839], [10.129, 7.441, 23.419], [4.598, 5.065, 18.236], [8.849, 7.242, 19.658], [3.626, 7.438, 21.828], [4.855, 2.5, 19.472], [0.37, 0.053, 18.753], [8.874, 3.94, 21.837], [7.465, 5.693, 22.321], [6.024, 9.194, 23.841], [3.843, 0.655, 19.759], [2.276, 7.001, 17.699], [1.534, 8.834, 13.964], [7.326, 9.814, 13.698], [9.437, 6.628, 17.016], [10.007, 5.393, 19.384], [4.102, 9.266, 14.309], [5.848, 9.974, 16.439], [0.808, 6.124, 13.842], [3.853, 0.604, 15.832], [3.322, 5.259, 16.382], [4.524, 3.773, 12.756], [6.527, 5.582, 17.355], [5.453, 9.939, 13.162], [2.054, 0.927, 14.302], [1.194, 2.961, 14.79], [3.08, 2.184, 11.244], [9.065, 8.784, 12.772], [6.625, 6.046, 14.01], [2.855, 6.853, 14.784], [8.393, 9.123, 16.369]]}, "structure_after_r2SCAN": {"cell_angstrom": [10.5, 10.5, 29.0], "elements": "O O O Si O O Si O O Si Si Si O O Si Si O Si O Si O Si Si Si O O Si O Si O O O Si Si O O Si O O Si O O Si O O O O O O O O O O Si O Si Si O O Si O O O O O O O O Si O O O O Hf Hf O O O O O O O O Hf Hf O O Hf O O O Hf O O O O Hf Hf O O O O Hf O Hf O O O Hf O Hf Hf O O O O O Hf Hf Hf O O O Hf Hf O O Hf O Hf O O O Hf O Hf O O O O Hf O Hf O O O O O O O Tb Tb Tb O Tb Mg O Tb O Tb Mg O O", "tags": "0110111100111100010000100000110111010111101111010000110011100111100010102121122122212112121111111122221112222122121112211221221112222211211222111111111111111111111", "positions_angstrom": [[9.99, 1.163, 5.355], [7.6, 1.278, 10.706], [2.626, 8.159, 10.221], [6.334, 0.602, 7.145], [10.482, 8.189, 9.29], [7.471, 7.068, 15.487], [8.523, 2.636, 10.906], [3.942, 10.362, 9.846], [8.33, 4.993, 7.848], [7.31, 4.896, 9.112], [0.059, 1.493, 9.175], [4.122, 8.717, 9.787], [7.777, 9.027, 10.507], [9.98, 2.598, 10.194], [10.016, 8.405, 7.736], [2.273, 7.023, 6.965], [2.165, 5.665, 6.067], [6.816, 7.63, 10.82], [5.89, 4.426, 8.431], [10.462, 2.546, 6.144], [2.137, 4.033, 8.137], [7.879, 7.685, 5.922], [3.38, 3.791, 11.767], [8.198, 4.75, 6.231], [9.816, 9.944, 7.235], [5.176, 10.099, 6.593], [4.969, 8.501, 6.815], [7.59, 0.715, 6.127], [8.768, 3.497, 13.872], [7.066, 6.405, 9.773], [8.616, 7.689, 7.359], [8.681, 2.256, 14.908], [8.908, 7.764, 15.747], [1.072, 7.481, 10.326], [2.608, 6.528, 8.49], [7.739, 3.89, 10.26], [9.007, 10.452, 5.91], [1.332, 5.322, 15.747], [3.398, 4.72, 10.393], [7.964, 10.504, 9.779], [2.285, 10.432, 11.787], [3.49, 7.952, 6.371], [3.05, 8.614, 14.731], [0.465, 7.627, 11.802], [9.536, 0.232, 9.478], [10.43, 0.139, 12.931], [8.546, 9.016, 5.158], [8.766, 2.768, 12.434], [6.987, 0.029, 8.51], [0.841, 7.789, 7.014], [8.214, 6.169, 5.388], [1.482, 3.083, 5.784], [5.281, 8.266, 10.885], [1.49, 10.463, 13.213], [6.249, 7.796, 6.077], [5.566, 3.624, 7.032], [2.294, 5.165, 9.317], [7.265, 7.266, 12.31], [1.571, 1.027, 9.462], [2.477, 4.132, 6.552], [10.492, 2.224, 7.727], [7.382, 4.329, 13.912], [10.094, 4.406, 13.95], [3.656, 3.229, 15.263], [2.178, 4.32, 12.724], [5.664, 2.043, 7.345], [4.088, 3.887, 6.404], [4.992, 8.235, 8.404], [2.77, 0.819, 10.556], [6.736, 4.058, 5.984], [1.027, 5.823, 10.11], [9.41, 3.754, 5.801], [3.96, 0.677, 21.63], [9.439, 0.811, 19.494], [2.548, 5.933, 22.115], [5.778, 1.349, 14.023], [2.988, 9.613, 19.791], [9.168, 2.435, 23.595], [9.17, 9.431, 23.596], [7.843, 3.99, 17.939], [1.432, 0.684, 21.83], [6.684, 4.185, 21.83], [1.11, 9.434, 23.642], [5.501, 3.406, 14.413], [10.464, 0.683, 23.222], [2.636, 5.858, 20.068], [2.832, 9.372, 16.181], [2.548, 9.433, 22.116], [0.773, 2.262, 16.428], [9.169, 5.935, 23.597], [3.159, 0.935, 17.775], [9.027, 4.158, 19.586], [7.954, 2.33, 19.997], [8.249, 0.887, 17.79], [5.535, 5.294, 15.293], [2.248, 4.224, 17.967], [7.183, 9.597, 17.839], [6.722, 2.303, 18.185], [9.212, 7.678, 21.638], [3.918, 9.431, 23.588], [9.212, 0.679, 21.639], [1.11, 2.434, 23.643], [2.008, 9.168, 18.149], [7.425, 7.675, 18.244], [0.963, 6.1, 17.659], [6.684, 0.686, 21.83], [3.959, 4.181, 21.632], [1.431, 4.183, 21.827], [5.212, 7.683, 23.217], [7.932, 5.87, 20.028], [7.8, 9.435, 22.123], [2.546, 2.435, 22.115], [8.458, 9.476, 19.754], [6.358, 2.434, 23.644], [0.441, 8.071, 18.747], [6.137, 2.356, 16.276], [10.396, 2.658, 19.303], [5.211, 0.683, 23.216], [10.464, 4.183, 23.221], [1.508, 2.215, 18.142], [2.724, 2.429, 19.981], [1.433, 7.683, 21.829], [6.685, 7.685, 21.832], [3.686, 4.396, 19.46], [5.212, 4.183, 23.216], [6.358, 5.933, 23.644], [5.902, 0.271, 18.883], [7.503, 0.656, 15.168], [9.764, 7.649, 14.357], [7.798, 2.435, 22.122], [3.917, 2.432, 23.586], [3.919, 5.935, 23.587], [1.112, 5.932, 23.642], [10.464, 7.683, 23.221], [4.864, 5.287, 18.069], [9.125, 7.468, 19.464], [3.961, 7.679, 21.631], [5.136, 2.721, 19.27], [0.64, 0.262, 18.594], [9.209, 4.182, 21.639], [7.799, 5.934, 22.124], [6.358, 9.436, 23.643], [4.129, 0.879, 19.576], [2.546, 7.217, 17.51], [1.708, 8.961, 13.854], [7.552, 9.992, 13.573], [9.654, 6.864, 16.89], [10.294, 5.617, 19.208], [4.299, 9.435, 14.12], [6.066, 10.164, 16.282], [1.017, 6.278, 13.712], [4.068, 0.784, 15.664], [3.554, 5.42, 16.227], [4.776, 3.851, 12.58], [6.802, 5.786, 17.235], [5.695, 10.119, 13.06], [2.226, 1.058, 14.149], [1.407, 3.106, 14.627], [3.25, 2.258, 11.113], [9.215, 8.895, 12.625], [6.787, 6.203, 13.929], [3.091, 7.011, 14.614], [8.614, 9.336, 16.192]]}, "notes_on_the_results": {"known_limit": "Where our DFT code holds a lanthanide's 4f shell in the core, it uses pslibrary's PAW files with an added f projector. That projector was set by agreement with VASP, so a repeat in VASP isn't wholly independent. "}, "run_times": ["melt and quench of 2 cells with the learned potential PET-MAD, 64 runs (163 atoms): 2,876 to 5,284 s each on 4 vCPUs (AMD EPYC, Intel Xeon).", "r²SCAN relaxation in our DFT code, 128 runs (163 atoms): 132 to 1,214 s each on 16 vCPUs (AMD EPYC, Intel Xeon).", "HSE06 single point in our DFT code, 4 runs (163 atoms): 536 to 1,090 s each on 16 vCPUs (AMD EPYC, Intel Xeon)."]}